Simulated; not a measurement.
{"formula": "VCrMn2", "space_group": "P4/mmm", "property": "electric field gradients and quadrupole couplings", "method": {"name": "r²SCAN", "program": "dft", "known_error": "In our tests on 74 crystals, none a known magnet or with a U, 83 quadrupole couplings lay typically 10% from the measured ones, but small ones can be far off, and in four salts with nearly degenerate d orbitals Fe's Mössbauer splittings were mostly 1.6 to 3 times too large."}, "notes": ["The gradients are for atoms at rest. Vzz is the tensor's principal value of largest size. A coupling is the size of eQVzz/h, for the isotope's tabulated quadrupole moment Q (Stone, IAEA, INDC(NDS)-0833, 2021).", "The gradients are those of the magnetic state, whose order, uneven filling of the orbitals or slight distortion can give a site a gradient or an asymmetry that the structure's symmetry forbids. Where it makes a site's atoms differ, the largest is given. An NQR line leaves out the hyperfine field of that order, which would split it.", "The remaining notes are on the crystal's structure and ground state.", "r²SCAN can give a metal moments that are too large, or that the real one lacks, and can choose the wrong order.", "r²SCAN's large moments on Mn made several metals' volumes over 5% too large in our tests."], "caution": "Some of these results are doubtful; see the notes after them.", "values": {"sites": {"V": {"Vzz_1e21_V_per_m2": 1.46, "asymmetry": 0.0, "Vzz_axis": "along c", "isotope": "51V", "quadrupole_coupling_size_MHz": 1.84, "highest_NQR_line_MHz": 0.394}, "Cr": {"Vzz_1e21_V_per_m2": -1.62, "asymmetry": 0.0, "isotope": "53Cr", "quadrupole_coupling_size_MHz": 5.87, "highest_NQR_line_MHz": 2.93}, "Mn": {"Vzz_1e21_V_per_m2": 0.17, "asymmetry": 0.0, "isotope": "55Mn", "quadrupole_coupling_size_MHz": 1.34, "highest_NQR_line_MHz": 0.401}}}, "structure": {"cell": {"a": 3.024, "c": 6.053}, "sites": [["V", "1a", 0, 0, 0], ["Cr", "1b", 0, 0, 0.5], ["Mn", "2h", 0.5, 0.5, 0.2449]], "relaxed_in": "r²SCAN", "starting_structure": "a calculated one from the Alexandria database"}, "ground_state": {"method": "r²SCAN", "program": "dft", "energy_above_hull_meV_per_atom": 0, "magnetic_order": "ferrimagnetic"}, "notes_on_the_results": {"notes": ["By Löwdin's projections, V's d orbitals hold 3.98 electrons, and dxy + dx²−y² − (dxz + dyz)/2 − dz² is +0.01, with z along the axis of Vzz. These counts move charge from anions to cations, so they compare only between sites with like neighbours, and to about 0.03 electron. A positive imbalance makes Vzz more positive, but uneven p orbitals, which aren't counted, often outweigh it.", "At Cr and Mn, a coarser mesh of k-points may change the gradient by up to a quarter, or by 0.04 × 10²¹ V/m² where it is small."]}, "run_times": {"this_property": ["r²SCAN single point with electric field gradients, 2 runs (4 atoms, spin-polarised): 50 s (7,056 k-points) and 2.1 min (17,576 k-points) on 16 vCPUs (Intel Xeon).", "r²SCAN single point (4 atoms, 3,872 k-points, spin-polarised): 2.0 min on 4 vCPUs (Intel Xeon).", "Together these used 55 vCPU-minutes."]}}